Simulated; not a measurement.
{"formula": "TlMgAuSe2", "space_group": "P2/c", "property": "spin–orbit splittings at the band edges", "method": {"name": "r²SCAN with spin–orbit coupling", "program": "dft", "known_error": "In our tests on 11 semiconductors with no atom heavier than tellurium, r²SCAN's split-off energies were typically 5% under the measured ones (in Carrier and Wei, arXiv:cond-mat/0403409), while its gaps are usually too narrow, and its spin splittings have had only one test against measurement (Sakano et al., arXiv:1205.3005)."}, "notes": ["The bands, and so the gap, were made self-consistent with spin–orbit coupling, with no atom moved.", "The crystal has an inversion, which with time reversal keeps every level twofold, so no band's spins are split.", "Coordinates of k are in the reciprocal axes of the conventional cell.", "The remaining notes are on the crystal's structure and ground state.", "The gap in r²SCAN+rVV10 is typically 20 to 30% too narrow, by our tests.", "With spin–orbit coupling a gap in r²SCAN+rVV10 is usually too narrow, so it needn't be nearer the real one than the gap without."], "values": {"r²SCAN_gap_without_the_coupling_eV": 1.53, "r²SCAN_gap_with_the_coupling_eV": 1.4, "valence_top_at": "near k = (0.15, 0.5, 0.21)", "conduction_bottom_at": "near k = (0.1, 0, 0)", "valence_spin_splitting_meV": 0, "valence_spin_splitting_coefficient_α_eV_Å": 0, "conduction_spin_splitting_meV": 0, "conduction_spin_splitting_coefficient_α_eV_Å": 0}, "structure": {"cell": {"a": 7.209, "b": 5.628, "c": 6.808, "beta": 106.64}, "sites": [["Tl", "2e", 0, 0.3235, 0.25], ["Mg", "2f", 0.5, 0.9901, 0.25], ["Au", "2b", 0.5, 0.5, 0], ["Se", "4g", 0.2562, 0.1882, 0.9313]], "relaxed_in": "r²SCAN+rVV10", "starting_structure": "a calculated one from the Alexandria database"}, "ground_state": {"method": "r²SCAN+rVV10", "program": "dft", "energy_above_hull_meV_per_atom": 71, "magnetic_order": "none"}, "notes_on_the_results": {"notes": ["Without the coupling, neither edge is a threefold level that lies clear of the other bands, so no split-off energy is given."]}, "run_times": {"this_property": ["r²SCAN single point, 2 runs (10 atoms): 15 s (36 k-points) and 37 s (150 k-points) on 4 vCPUs (Intel Xeon).", "r²SCAN single point with band energies (10 atoms, 36 k-points, bands at 100 k-points): 5 s on 16 vCPUs (AMD EPYC).", "r²SCAN single point with band energies, 2 runs (10 atoms, 36 k-points): 17 s (bands at 15 k-points) and 23 s (bands at 20 k-points) on 4 vCPUs (Intel Xeon).", "r²SCAN+SOC single point with band energies (10 atoms, 36 k-points, with a search for the band edges over many further k-points): 17 s on 16 vCPUs (Intel Xeon).", "Together these used 12 vCPU-minutes."]}}